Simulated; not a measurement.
{"material": "amorphous Hf₃₃Al₂₉La₂₅Zr₁₃ oxide", "family": "amorphous high-κ oxides", "design": {"base": "Hf", "second": "Al", "second_percent": 29, "third": "Zr", "third_percent": 13, "fourth": "La", "fourth_percent": 25, "nitrogen": 0}, "nominal_atomic_percent": {"Al": 10.62, "Hf": 12.09, "La": 9.16, "O": 63.37, "Zr": 4.76}, "method": "One cell of this glass, which learned potentials quenched from the melt and DFT then relaxed. One cell's values scatter about the glass's. Springs kept the hot anions from pairing. So fast a quench leaves more disorder than a real glass has, and the composition may really crystallise or unmix. VASP then calculated the cells in r²SCAN+rVV10 at one k-point, without spin. A learned potential proposes how the ions follow a strain or a field, and directions in which it slides are pinned. That can leave one cell's modulus a fifth too high. The moduli are Voigt's averages, an upper bound. Neighbours are counted within 1.32 times the cation's usual distance to its three nearest anions, and their means are over the cations. The mean bond length averages each kind of bond's median. The formation energy is from the elements' crystals and molecules, with no correction. The electrons' responses are plain r²SCAN's. The spectrum is of independent electrons on a finer mesh, with the empty bands raised by HSE06's shift. Tauc's line is fitted where α is 30,000 to 200,000 per cm, and no gap is given where it ends well below the cells' lowest transitions. The index is at 633 nm, from ε∞ in a finite field, with that spectrum's dispersion.", "check_against_measurements": {"summary": "Against measurements on dense films and bulk glasses of oxides and oxynitrides, this method's mean error, and its root-mean-square error in a change, were: density 1% low and 5% (45 cases); Young's modulus 18% low and 21% (29 cases); index 1% high and 3% (34 cases); dielectric constant κ 3% low and 37% (76 cases); Tauc gap 13% low and 23% (31 cases, and 1 with no value). Over amorphous materials of all sorts, they were 1% high and 2% for 50 bond lengths, and 1% high and 13% for 53 coordination numbers. No formation energy or thermal conductivity was compared.", "properties": {"density": {"bar": "met", "least_change_taken_as_resolved": "12%"}, "Young's modulus": {"bar": "missed, with an error in a change of 21% (23% among films), against a bar of 11% and 64% for predicting no change", "least_change_taken_as_resolved": "26%"}, "refractive index": {"bar": "missed, with an error in a change of 4.1% among films, against a bar of 3.5% and 19% for predicting no change", "least_change_taken_as_resolved": "7%"}, "dielectric constant κ": {"bar": "missed, with an error in a change of 37% (45% among films), against a bar of 15% and 90% for predicting no change", "least_change_taken_as_resolved": "57%"}, "Tauc gap": {"bar": "missed, with an error in a change of 23%, against a bar of 9% and 39% for predicting no change", "least_change_taken_as_resolved": "26%"}, "mean bond length": {"bar": "missed, with an error in a change of 2.7% among films, against a bar of 2% and 22% for predicting no change", "least_change_taken_as_resolved": "4%"}, "mean coordination number": {"bar": "missed, with an error in a change of 13% (15% among films), against a bar of 10% and 69% for predicting no change", "least_change_taken_as_resolved": "17%"}}}, "atoms_in_the_cell": {"Al": 11, "Hf": 12, "La": 9, "O": 64, "Zr": 5}, "density_g_per_cm3": 6.433, "youngs_modulus_gpa": 108.475, "mean_coordination": 5.811, "mean_bond_length_angstrom": 2.153, "formation_energy_ev_per_atom": -3.583, "static_dielectric_constant": 18.43, "refractive_index": 1.98, "tauc_gap_ev": 5.45, "bulk_modulus_gpa": 106.868, "shear_modulus_gpa": 40.755, "electronic_dielectric_constant": 3.818, "hse06_gap_between_levels_at_gamma_ev": 4.89, "failures": [], "structure_from_the_learned_potential": {"cubic_cell_side_angstrom": 11.032, "positions_angstrom": {"Al": [[1.543, 0.318, 7.011], [0.207, 0.756, 1.527], [2.863, 6.835, 9.313], [0.79, 3.331, 1.843], [8.791, 3.171, 8.167], [10.786, 9.057, 5.534], [2.693, 2.224, 4.579], [9.593, 9.817, 2.887], [7.211, 0.943, 8.836], [1.727, 7.032, 3.564], [7.956, 7.816, 4.485]], "Hf": [[1.324, 5.89, 0.414], [2.529, 8.13, 6.449], [4.026, 5.169, 4.941], [5.207, 10.593, 7.182], [9.411, 10.315, 7.71], [0.119, 1.471, 9.575], [8.622, 9.924, 0.184], [5.606, 7.748, 10.624], [8.135, 2.02, 2.164], [9.849, 5.199, 5.622], [3.437, 1.459, 9.144], [5.168, 8.076, 3.112]], "La": [[2.387, 10.461, 3.467], [5.785, 4.272, 9.395], [10.382, 1.795, 4.79], [1.348, 9.482, 10.493], [5.966, 6.966, 7.02], [4.044, 2.923, 1.788], [1.628, 4.241, 7.439], [6.584, 3.039, 5.575], [9.359, 6.967, 8.686]], "O": [[7.307, 0.352, 10.523], [4.244, 1.378, 0.043], [3.341, 3.408, 5.646], [7.279, 10.521, 7.69], [9.448, 8.774, 4.277], [10.41, 3.368, 9.132], [7.692, 1.322, 4.18], [1.705, 10.735, 1.404], [5.363, 0.692, 8.868], [4.569, 6.499, 9.24], [8.206, 5.578, 0.892], [8.29, 4.696, 9.098], [9.631, 8.67, 1.514], [5.618, 4.804, 6.653], [5.353, 6.736, 4.57], [10.987, 10.808, 3.172], [1.934, 0.546, 10.035], [3.994, 1.243, 3.752], [9.118, 1.266, 8.567], [6.631, 9.162, 4.256], [0.57, 2.251, 0.427], [8.084, 6.728, 5.886], [5.312, 6.923, 1.488], [5.696, 4.269, 0.742], [3.772, 3.353, 8.863], [2.21, 4.277, 1.15], [0.814, 7.11, 2.064], [10.032, 10.808, 5.871], [9.311, 9.22, 9.499], [2.569, 5.538, 3.731], [5.596, 0.705, 5.689], [3.279, 0.146, 7.503], [1.745, 2.483, 3.089], [0.255, 3.843, 5.424], [8.355, 2.771, 0.325], [3.175, 8.21, 3.625], [1.801, 5.466, 9.469], [0.94, 7.677, 5.022], [4.894, 10.026, 2.357], [10.207, 2.092, 2.43], [10.725, 4.681, 1.456], [5.236, 4.17, 3.573], [8.431, 10.894, 2.114], [6.97, 7.344, 9.209], [6.155, 1.291, 1.979], [4.55, 9.404, 10.337], [3.139, 6.218, 6.518], [7.637, 6.981, 2.968], [4.452, 8.835, 6.547], [7.814, 3.771, 3.131], [10.754, 5.79, 7.222], [9.969, 8.519, 7.01], [6.835, 9.057, 0.555], [2.148, 8.137, 8.361], [9.997, 5.981, 3.817], [1.597, 1.152, 5.404], [10.466, 6.391, 10.733], [1.466, 1.95, 8.01], [2.556, 7.439, 10.966], [1.413, 9.795, 6.025], [10.391, 0.054, 0.074], [8.803, 3.543, 6.385], [0.294, 10.77, 8.3], [7.04, 2.579, 8.14]], "Zr": [[5.489, 10.873, 0.386], [9.675, 6.61, 1.999], [6.634, 5.198, 2.267], [6.051, 0.182, 3.742], [9.432, 4.288, 10.834]]}}, "structure_relaxed_by_dft": {"cubic_cell_side_angstrom": 11.009, "positions_angstrom": {"Al": [[1.53, 0.315, 7.012], [0.212, 0.758, 1.525], [2.875, 6.858, 9.304], [0.793, 3.32, 1.833], [8.77, 3.175, 8.14], [10.757, 9.038, 5.519], [2.679, 2.207, 4.584], [9.562, 9.804, 2.888], [7.189, 0.953, 8.835], [1.731, 7.017, 3.559], [7.944, 7.787, 4.471]], "Hf": [[1.343, 5.886, 0.422], [2.526, 8.12, 6.436], [4.024, 5.154, 4.944], [5.188, 10.584, 7.202], [9.36, 10.286, 7.69], [0.093, 1.461, 9.559], [8.59, 9.908, 0.186], [5.631, 7.737, 10.584], [8.11, 2.019, 2.131], [9.855, 5.192, 5.602], [3.387, 1.423, 9.161], [5.172, 8.059, 3.089]], "La": [[2.375, 10.432, 3.444], [5.723, 4.247, 9.344], [10.347, 1.794, 4.763], [1.198, 9.399, 10.47], [5.96, 6.963, 6.996], [4.034, 2.902, 1.796], [1.639, 4.232, 7.446], [6.574, 3.032, 5.552], [9.348, 6.95, 8.66]], "O": [[7.286, 0.352, 10.514], [4.168, 1.327, 0.085], [3.347, 3.388, 5.641], [7.248, 10.483, 7.725], [9.435, 8.739, 4.258], [10.384, 3.37, 9.096], [7.699, 1.328, 4.154], [1.664, 10.667, 1.398], [5.344, 0.745, 8.87], [4.58, 6.491, 9.215], [8.193, 5.581, 0.873], [8.26, 4.699, 9.06], [9.637, 8.676, 1.5], [5.589, 4.793, 6.647], [5.361, 6.704, 4.538], [10.945, 10.811, 3.17], [1.886, 0.453, 9.999], [3.988, 1.227, 3.763], [9.083, 1.266, 8.558], [6.623, 9.129, 4.261], [0.615, 2.236, 0.412], [8.081, 6.685, 5.864], [5.307, 6.898, 1.471], [5.689, 4.24, 0.738], [3.719, 3.333, 8.89], [2.217, 4.269, 1.164], [0.831, 7.119, 2.055], [9.983, 10.782, 5.853], [9.374, 9.201, 9.508], [2.557, 5.518, 3.742], [5.629, 0.698, 5.698], [3.266, 0.146, 7.496], [1.738, 2.446, 3.076], [0.276, 3.83, 5.406], [8.364, 2.745, 0.28], [3.181, 8.19, 3.642], [1.817, 5.483, 9.462], [0.933, 7.666, 5.005], [4.88, 9.999, 2.355], [10.188, 2.107, 2.396], [10.717, 4.676, 1.421], [5.243, 4.148, 3.578], [8.392, 10.869, 2.116], [6.993, 7.396, 9.157], [6.143, 1.289, 1.968], [4.606, 9.387, 10.236], [3.136, 6.208, 6.519], [7.632, 6.976, 2.942], [4.45, 8.824, 6.547], [7.823, 3.766, 3.099], [10.755, 5.783, 7.206], [9.922, 8.496, 6.983], [6.816, 9.034, 0.601], [2.129, 8.139, 8.351], [9.999, 5.96, 3.788], [1.578, 1.148, 5.412], [10.464, 6.423, 10.721], [1.462, 1.942, 8.026], [2.57, 7.456, 10.953], [1.401, 9.776, 6.019], [10.321, 0.097, 0.094], [8.803, 3.531, 6.354], [0.259, 10.763, 8.26], [7.026, 2.578, 8.109]], "Zr": [[5.466, 10.841, 0.393], [9.666, 6.617, 1.983], [6.613, 5.192, 2.255], [6.053, 0.175, 3.747], [9.408, 4.293, 10.799]]}}, "run_times": ["melt and quench on the learned potential PET-MAD-S 1.6 (with VASP's single points, to correct its pressure), 6 runs (98 to 104 atoms): 7,492 to 12,654 s each on 4 vCPUs (AMD EPYC).", "r²SCAN+rVV10 relaxation in VASP, 6 runs (98 to 104 atoms): 364 to 1,035 s each on 16 vCPUs (AMD EPYC, Intel Xeon).", "r²SCAN response to a field in VASP, 4 runs (98 to 101 atoms): 1,517 to 3,140 s each on 16 vCPUs (AMD EPYC, Intel Xeon).", "r²SCAN+rVV10 force constants in VASP, 4 runs (98 to 101 atoms): 647 to 1,019 s each on 16 vCPUs (AMD EPYC, Intel Xeon).", "r²SCAN+rVV10 elastic constants in VASP, 6 runs (98 to 104 atoms): 1,201 to 3,324 s each on 16 vCPUs (AMD EPYC, Intel Xeon).", "HSE06 levels in VASP, 4 runs (98 to 101 atoms): 217 to 338 s each on 16 vCPUs (AMD EPYC, Intel Xeon).", "r²SCAN optical spectrum in VASP, 4 runs (98 to 101 atoms): 736 to 1,213 s each on 16 vCPUs (AMD EPYC, Intel Xeon)."]}